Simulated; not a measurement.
{"material": "amorphous NbYO₄ on 4H-SiC", "family": "amorphous insulators on GaN and silicon carbide", "design": {"channel": "4H-SiC", "host": "Y", "guest": "Nb", "share": 0.5, "nitrogen": 0}, "what": "one cell of amorphous NbYO₄", "formula": "Nb16Y16O64", "method": "Quenched from the melt with the learned potential PET-MAD, which also gave the vibrations, and relaxed with its cell in r²SCAN (our DFT code). The gap with vibrations is from one snapshot, so its difference from the gap at rest is noisy. A gap is at Γ. It passes over one filled level for every 20 anions, and up to as many empty ones that are spread over fewer than ten atoms. The number of empty levels that are passed over is 1 in r²SCAN, 1 in HSE06, and in dielectric-dependent PBE0 1 at rest and 3 in the snapshot. So those four gaps may not all end on the same level. With 1 empty level passed over in each, and the same filled ones, the gaps would be 3.87, 4.95, 5.73 and 5.14 eV. Our DFT code is version 0.2.0, and VASP is version 6.6.1, in our patched build r10. PET-MAD gives forces in two ways, as the gradient of its energy and by a quicker direct prediction, which needn't agree with it. This cell was quenched with the gradient, and the glasses in the method's own check against measurements with the direct forces. The optical permittivity is from r²SCAN in VASP.", "check_against_measurements": {"summary": "Barriers for holes were compared with 18 photoemission values from three groups, mostly of simple oxides on GaN. A change of insulator within one group's values was 0.63 eV off, against 1.03 eV for predicting no change, but among the metal oxides alone it was hardly better than predicting no change. Barriers for electrons failed the same check (1.6 eV off, no better than no change), and oxynitrides, the interface's own dipole and the other properties are unchecked.", "properties": {"barrier for holes": {"bar": "missed, with an error in a change of 0.63 eV, where 0.5 was allowed and predicting no change gives 1.03", "least_change_taken_as_resolved": "0.65 eV"}}, "failed": {"barrier for electrons": "an error in a change of 1.63 eV, against a bar of 0.50 and 1.60 for predicting no change"}}, "known_limit": "Against 12 measured cases on GaN and SiC, ten of this method's conduction edges were within about 0.8 eV, as often high as low. MgO's was about 3 eV too low, and that of an oxide of Al and Ti 1.5 eV too high. So a change in the barrier for electrons between insulators was no better than predicting none.", "caveats": ["By our own rule, a cell is partly crystallised if its cations' strongest Bragg peak is over half a perfect crystal's. Glassy ones have 0.15 to 0.4 of it, and some lie between.", "The hybrid's gaps of these glasses can miss those of real films by about 2 eV either way. Silica's is 9.9 eV against a measured 8.9 (Afanas'ev and Stesmans, 2000), and MgO's barriers on GaN are 2.3 eV for holes and 0.1 for electrons, against a measured 1.2 and 2.8 (Supardan and colleagues, 2019)."], "quench_ps": 14.1, "partly_crystallised": false, "density_g_cm3": 4.605, "optical_permittivity_zz": 3.987, "gap_ev": {"r2scan": 3.872, "hse06": 4.948, "dielectric_dependent_pbe0": 5.725, "dielectric_dependent_pbe0_with_vibrations": 5.57}, "cations": {"Nb": {"anions_around": 5.312, "median_bond_angstrom": 1.931}, "Y": {"anions_around": 6.938, "median_bond_angstrom": 2.33}}, "largest_force_left_ev_angstrom": 0.054, "structure_from_learned_potential": {"lattice_angstrom": [[11.239, 0.0, 0.0], [0.0, 11.239, 0.0], [0.0, 0.0, 11.239]], "sites_fractional": [["Y", 0.4261, 0.1268, 0.7594], ["Nb", 0.8807, 0.1396, 0.7206], ["O", 0.0819, 0.9892, 0.4555], ["Nb", 0.6035, 0.3757, 0.8056], ["O", 0.0032, 0.5301, 0.1825], ["O", 0.421, 0.8266, 0.0224], ["O", 0.9584, 0.4553, 0.4858], ["Nb", 0.9302, 0.3846, 0.1646], ["O", 0.3016, 0.6894, 0.8468], ["Y", 0.3243, 0.3874, 0.9574], ["O", 0.8312, 0.157, 0.402], ["O", 0.2474, 0.7377, 0.1578], ["Nb", 0.2891, 0.8285, 0.7346], ["O", 0.6298, 0.8019, 0.7589], ["O", 0.9834, 0.7609, 0.9994], ["O", 0.6386, 0.667, 0.1369], ["O", 0.3276, 0.4226, 0.3154], ["O", 0.3863, 0.9334, 0.8063], ["O", 0.1507, 0.6585, 0.6477], ["O", 0.4806, 0.2488, 0.4009], ["Nb", 0.4686, 0.4167, 0.4039], ["O", 0.2076, 0.3332, 0.1162], ["Y", 0.5928, 0.8709, 0.9384], ["O", 0.8363, 0.9757, 0.9575], ["Y", 0.0826, 0.6111, 0.8466], ["O", 0.1779, 0.1948, 0.4019], ["Y", 0.1991, 0.5295, 0.2069], ["O", 0.3368, 0.015, 0.3735], ["O", 0.2704, 0.1588, 0.6303], ["O", 0.674, 0.3803, 0.9609], ["Nb", 0.0921, 0.5544, 0.5161], ["Y", 0.1098, 0.1847, 0.0113], ["Y", 0.3147, 0.2236, 0.2501], ["Y", 0.5899, 0.474, 0.1214], ["O", 0.0891, 0.9912, 0.9783], ["O", 0.7326, 0.504, 0.766], ["O", 0.224, 0.4539, 0.8052], ["Y", 0.3381, 0.5502, 0.6788], ["O", 0.732, 0.7178, 0.934], ["O", 0.5082, 0.027, 0.6002], ["O", 0.6665, 0.9156, 0.1298], ["Nb", 0.7531, 0.6779, 0.7718], ["Nb", 0.8128, 0.7536, 0.4579], ["Y", 0.62, 0.1647, 0.5206], ["O", 0.4821, 0.2678, 0.8997], ["O", 0.7851, 0.4537, 0.1618], ["O", 0.5565, 0.2639, 0.6834], ["Nb", 0.8883, 0.3941, 0.8585], ["O", 0.7495, 0.0867, 0.6469], ["O", 0.1787, 0.084, 0.1834], ["O", 0.8024, 0.7235, 0.2873], ["O", 0.8874, 0.9619, 0.2255], ["O", 0.4672, 0.8113, 0.2643], ["Y", 0.3214, 0.9244, 0.193], ["Y", 0.0294, 0.8518, 0.6052], ["O", 0.6821, 0.16, 0.1298], ["O", 0.9779, 0.3502, 0.0065], ["O", 0.9269, 0.1667, 0.124], ["O", 0.4139, 0.553, 0.0672], ["O", 0.4802, 0.4847, 0.8116], ["O", 0.1627, 0.6036, 0.3818], ["Nb", 0.8116, 0.0432, 0.1109], ["Y", 0.8458, 0.6543, 0.0959], ["Y", 0.0144, 0.0998, 0.3053], ["Y", 0.1473, 0.2983, 0.7141], ["O", 0.1185, 0.8234, 0.8034], ["O", 0.9643, 0.2242, 0.5992], ["O", 0.7798, 0.2738, 0.7881], ["O", 0.5649, 0.0615, 0.9192], ["O", 0.649, 0.837, 0.4112], ["O", 0.2209, 0.9191, 0.6115], ["O", 0.9933, 0.4481, 0.7466], ["O", 0.1989, 0.4368, 0.5705], ["O", 0.9583, 0.99, 0.7458], ["O", 0.7194, 0.6905, 0.5855], ["Nb", 0.6257, 0.7968, 0.2433], ["Nb", 0.9915, 0.8939, 0.9029], ["Nb", 0.327, 0.6855, 0.0206], ["O", 0.467, 0.3139, 0.1222], ["O", 0.4627, 0.4907, 0.5476], ["O", 0.4256, 0.0837, 0.1303], ["O", 0.3941, 0.7435, 0.6336], ["O", 0.966, 0.6934, 0.5013], ["O", 0.5811, 0.4877, 0.3127], ["O", 0.2477, 0.2206, 0.8755], ["Nb", 0.5367, 0.1731, 0.0462], ["Nb", 0.2316, 0.0646, 0.4903], ["O", 0.8583, 0.896, 0.513], ["Nb", 0.8746, 0.303, 0.4681], ["O", 0.7253, 0.3414, 0.5071], ["Y", 0.5563, 0.8434, 0.584], ["O", 0.9701, 0.3081, 0.3078], ["O", 0.9952, 0.2265, 0.8334], ["O", 0.9061, 0.7367, 0.7551], ["O", 0.1894, 0.5706, 0.0092], ["O", 0.8988, 0.5458, 0.9333]]}, "structure_after_r2scan": {"lattice_angstrom": [[11.209, 0.198, 0.168], [0.198, 11.124, 0.176], [0.168, 0.176, 11.382]], "sites_fractional": [["Y", 0.4245, 0.1268, 0.7533], ["Nb", 0.8838, 0.1399, 0.7288], ["O", 0.0795, 0.9875, 0.4563], ["Nb", 0.6002, 0.3642, 0.8096], ["O", 0.9954, 0.5277, 0.1783], ["O", 0.4102, 0.8311, 0.0202], ["O", 0.9762, 0.4496, 0.4856], ["Nb", 0.9288, 0.3791, 0.1556], ["O", 0.3057, 0.6892, 0.8437], ["Y", 0.3139, 0.3901, 0.9584], ["O", 0.8304, 0.1574, 0.4197], ["O", 0.2436, 0.7339, 0.1565], ["Nb", 0.2921, 0.8319, 0.7324], ["O", 0.6296, 0.7941, 0.7714], ["O", 0.986, 0.7626, 0.9999], ["O", 0.6363, 0.6629, 0.1472], ["O", 0.319, 0.4167, 0.3083], ["O", 0.3862, 0.9353, 0.8016], ["O", 0.1544, 0.6613, 0.6429], ["O", 0.4824, 0.2445, 0.4133], ["Nb", 0.4562, 0.4102, 0.4009], ["O", 0.194, 0.3308, 0.1161], ["Y", 0.588, 0.8709, 0.9449], ["O", 0.8545, 0.9972, 0.9582], ["Y", 0.085, 0.6136, 0.8426], ["O", 0.1643, 0.1992, 0.4009], ["Y", 0.1885, 0.5317, 0.2059], ["O", 0.3309, 0.0231, 0.3686], ["O", 0.2705, 0.1586, 0.6246], ["O", 0.6448, 0.3431, 0.9727], ["Nb", 0.1006, 0.5553, 0.5159], ["Y", 0.108, 0.1817, 0.01], ["Y", 0.3064, 0.2194, 0.246], ["Y", 0.5846, 0.4674, 0.1208], ["O", 0.1118, 0.9842, 0.9769], ["O", 0.7329, 0.4994, 0.7891], ["O", 0.2225, 0.458, 0.8028], ["Y", 0.3439, 0.5521, 0.6759], ["O", 0.738, 0.7285, 0.9441], ["O", 0.5214, 0.0291, 0.6023], ["O", 0.6805, 0.9087, 0.1273], ["Nb", 0.7631, 0.6751, 0.7873], ["Nb", 0.8133, 0.7489, 0.461], ["Y", 0.6347, 0.1675, 0.5232], ["O", 0.4656, 0.2645, 0.8918], ["O", 0.7835, 0.452, 0.1378], ["O", 0.5605, 0.2633, 0.6859], ["Nb", 0.8921, 0.399, 0.8506], ["O", 0.7548, 0.0891, 0.6603], ["O", 0.1708, 0.0829, 0.1846], ["O", 0.8058, 0.7205, 0.2902], ["O", 0.8865, 0.9678, 0.2274], ["O", 0.4693, 0.8232, 0.2595], ["Y", 0.3141, 0.9244, 0.1878], ["Y", 0.027, 0.8492, 0.6052], ["O", 0.6724, 0.1545, 0.1347], ["O", 0.9839, 0.3616, 0.9965], ["O", 0.9206, 0.1789, 0.1244], ["O", 0.4198, 0.5553, 0.0519], ["O", 0.4858, 0.4865, 0.8033], ["O", 0.1687, 0.6072, 0.3804], ["Nb", 0.8094, 0.0484, 0.1119], ["Y", 0.8457, 0.6561, 0.0984], ["Y", 0.0068, 0.0981, 0.3086], ["Y", 0.1499, 0.2998, 0.7135], ["O", 0.1216, 0.8199, 0.8024], ["O", 0.9685, 0.2218, 0.6044], ["O", 0.7811, 0.2796, 0.7923], ["O", 0.5714, 0.0638, 0.9191], ["O", 0.6424, 0.8192, 0.4161], ["O", 0.2169, 0.9234, 0.6128], ["O", 0.9952, 0.4528, 0.7366], ["O", 0.2125, 0.4374, 0.5711], ["O", 0.9674, 0.9884, 0.748], ["O", 0.7309, 0.6877, 0.5999], ["Nb", 0.6284, 0.7945, 0.2467], ["Nb", 0.004, 0.8997, 0.9073], ["Nb", 0.3233, 0.6871, 0.0157], ["O", 0.4504, 0.3144, 0.1171], ["O", 0.4602, 0.493, 0.5359], ["O", 0.4204, 0.0848, 0.1218], ["O", 0.4, 0.7469, 0.6324], ["O", 0.9693, 0.6911, 0.502], ["O", 0.5768, 0.4663, 0.307], ["O", 0.2417, 0.2227, 0.8732], ["Nb", 0.534, 0.1794, 0.0389], ["Nb", 0.2258, 0.0676, 0.4885], ["O", 0.8501, 0.8936, 0.5108], ["Nb", 0.882, 0.3064, 0.4726], ["O", 0.7346, 0.3521, 0.5166], ["Y", 0.5667, 0.8417, 0.5956], ["O", 0.9563, 0.309, 0.3062], ["O", 0.9943, 0.2289, 0.8347], ["O", 0.9114, 0.7369, 0.7543], ["O", 0.19, 0.5713, 0.0082], ["O", 0.8958, 0.557, 0.9187]]}, "run_times": ["r²SCAN and HSE06 on the channel's crystal in our DFT code (8 atoms): 8 s on 16 vCPUs (Intel Xeon).", "melt and quench of the insulator on the channel with PET-MAD, 10 runs (270 atoms): 675 to 1,665 s each on 16 vCPUs (AMD EPYC, Intel Xeon).", "r²SCAN relaxation of the stack in our DFT code, 10 runs (366 atoms): 184 to 508 s each on 16 vCPUs (AMD EPYC, Intel Xeon).", "melt, quench and vibrations of the glass with PET-MAD, on its energy's gradient, 6 runs (96 atoms): 2,580 to 2,830 s each on 4 vCPUs (AMD EPYC).", "r²SCAN relaxation of the glass in our DFT code, 6 runs (96 atoms): 175 to 1,044 s each on 16 vCPUs (AMD EPYC, Intel Xeon).", "levels of the glass in our DFT code, once with HSE06 and twice with dielectric-dependent PBE0, 6 runs (96 atoms): 197 to 313 s each on 16 vCPUs (AMD EPYC)."]}